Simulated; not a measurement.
{"formula": "MgZn2WO6", "space_group": "R3", "property": "infrared spectrum", "method": {"name": "r²SCAN, from the harmonic vibrations at Γ and the Born charges", "program": "dft", "known_error": "In our tests of r²SCAN on 200 measured infrared and Raman lines of 41 crystals, half of the frequencies were within 1.6% and nine in ten within 7%, soft ones worst, but no intensity was compared with a measurement."}, "notes": ["By symmetry, the optical modes are 9A + 9E, seen in both Raman and infrared spectra.", "Only a few kinds of bond are examined in naming a mode's motion, so it may also stretch others.", "The lines are at their harmonic, transverse frequencies. Stability away from Γ wasn't calculated. Intensities are areas, averaged over directions and for a mole of the formula as it's written. A relative one has the largest as 100. Brackets give the direction of the field that is absorbed. Only the main shares of the kinetic energy are given.", "The values leave out spin–orbit coupling.", "The remaining notes are on the crystal's structure and ground state.", "In a wide-gap oxide of Ti, V, Nb, Ta, Mo or W, the gap in r²SCAN is typically 0 to 15% below the measured edge of absorption, by our tests."], "structure": {"cell": {"a": 5.166, "c": 13.817}, "sites": [["Mg", "3a", 0, 0, 0], ["Zn", "3a", 0, 0, 0.2451], ["Zn", "3a", 0, 0, 0.709], ["W", "3a", 0, 0, 0.4974], ["O", "9b", 0.0178, 0.7167, 0.5931], ["O", "9b", 0.0376, 0.3449, 0.0958]], "relaxed_in": "r²SCAN", "starting_structure": "a calculated one from the Alexandria database"}, "values": {"infrared_active_lines": 18, "strongest_line_cm-1": 381, "its_intensity_km_per_mol": 2504, "total_intensity_km_per_mol": 9750, "highest_polar_longitudinal_frequency_cm-1": 847, "lines": [{"frequency_cm-1": 66, "symmetry": "A (∥ c)", "relative_intensity": 3, "raman_active": true, "kinetic_energy": "Zn 85%"}, {"frequency_cm-1": 144, "symmetry": "E (⊥ c)", "relative_intensity": 7, "raman_active": true, "kinetic_energy": "Zn 56%, O 32%"}, {"frequency_cm-1": 161, "symmetry": "A (∥ c)", "relative_intensity": 26, "raman_active": true, "kinetic_energy": "Zn 73%, O 23%", "motion": "stretches Zn–O"}, {"frequency_cm-1": 179, "symmetry": "E (⊥ c)", "relative_intensity": 0, "raman_active": true, "kinetic_energy": "Zn 56%, O 23%, W 20%"}, {"frequency_cm-1": 246, "symmetry": "E (⊥ c)", "relative_intensity": 18, "raman_active": true, "kinetic_energy": "O 74%, Zn 19%"}, {"frequency_cm-1": 247, "symmetry": "A (∥ c)", "relative_intensity": 50, "raman_active": true, "kinetic_energy": "O 51%, Mg 23%, W 20%"}, {"frequency_cm-1": 256, "symmetry": "E (⊥ c)", "relative_intensity": 17, "raman_active": true, "kinetic_energy": "O 74%"}, {"frequency_cm-1": 311, "symmetry": "A (∥ c)", "relative_intensity": 1, "raman_active": true, "kinetic_energy": "Mg 65%, W 23%"}, {"frequency_cm-1": 334, "symmetry": "E (⊥ c)", "relative_intensity": 6, "raman_active": true, "kinetic_energy": "Mg 76%"}, {"frequency_cm-1": 376, "symmetry": "A (∥ c)", "relative_intensity": 0, "raman_active": true, "kinetic_energy": "O 98%", "motion": "stretches Zn–O"}, {"frequency_cm-1": 381, "symmetry": "E (⊥ c)", "relative_intensity": 100, "raman_active": true, "kinetic_energy": "O 82%", "motion": "stretches Zn–O"}, {"frequency_cm-1": 426, "symmetry": "A (∥ c)", "relative_intensity": 0, "raman_active": true, "kinetic_energy": "O 98%"}, {"frequency_cm-1": 497, "symmetry": "E (⊥ c)", "relative_intensity": 51, "raman_active": true, "kinetic_energy": "O 95%"}, {"frequency_cm-1": 505, "symmetry": "A (∥ c)", "relative_intensity": 21, "raman_active": true, "kinetic_energy": "O 97%"}, {"frequency_cm-1": 585, "symmetry": "E (⊥ c)", "relative_intensity": 9, "raman_active": true, "kinetic_energy": "O 95%", "motion": "stretches Zn–O and W–O"}, {"frequency_cm-1": 616, "symmetry": "A (∥ c)", "relative_intensity": 21, "raman_active": true, "kinetic_energy": "O 97%", "motion": "stretches Zn–O and W–O"}, {"frequency_cm-1": 663, "symmetry": "E (⊥ c)", "relative_intensity": 54, "raman_active": true, "kinetic_energy": "O 95%", "motion": "stretches W–O"}, {"frequency_cm-1": 828, "symmetry": "A (∥ c)", "relative_intensity": 5, "raman_active": true, "kinetic_energy": "O 100%", "motion": "stretches W–O"}]}, "ground_state": {"method": "r²SCAN", "program": "dft", "energy_above_hull_meV_per_atom": 65, "magnetic_order": "none"}, "notes_on_the_results": {"notes": ["The Born charges, as means over directions and each element's atoms, are 2.57 for Mg, 2.36 for Zn, 7.03 for W and −2.39 for O. A line's dipole needn't follow from the mean Born charges, since their principal values run from 1.67 to 2.95 for Zn and from −4.20 to −1.39 for O."]}, "run_times": {"this_property": ["r²SCAN DFPT Γ-point phonons, permittivity and Born charges with their ground state (10 atoms, 98 k-points, further k-points of its own for the field's response): 35 s on 16 vCPUs (Intel Xeon)."]}}